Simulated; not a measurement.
{"formula": "CaFe5O7", "space_group": "P2_1/m", "property": "Bader charges", "method": {"name": "r²SCAN+U (U = 2.5 eV on Fe), with Bader's analysis of the density", "program": "our DFT code", "known_error": "In our tests on over 100 crystals, our DFT code's and VASP's mean charges of an element differed by 0.01 e in the median, and by about 0.3 e at most, in perchlorates, where our DFT code's match a calculation with all the electrons."}, "notes": ["Sites are numbered by element in the order of the structure's list, and are given only where an element's atoms differ by 0.05 e or more.", "A Bader charge is not an oxidation state: in a salt it's usually smaller, and in an alloy it also counts how the atoms share the space.", "Our own script averages the atoms' charges, and gives any maximum of the density on a bond between two like atoms of a non-metal or metalloid to those atoms.", "The remaining notes are on the crystal's structure and ground state.", "In our tests on oxides, the gap in r²SCAN with a U missed measured ones by 0.5 eV on average, and was about as often too wide as too narrow.", "r²SCAN+U can choose the wrong magnetic order, or give one to a crystal that really has none."], "caution": "The crystal's structure or ground state is in some doubt; see the notes after the results.", "structure": {"cell": {"a": 5.326, "b": 18.02, "c": 6.077, "beta": 106.57}, "sites": [["Ca", "2e", 0.4109, 0.25, 0.1024], ["Ca", "2e", 0.4341, 0.25, 0.6085], ["Fe", "2a", 0, 0, 0], ["Fe", "2c", 0, 0, 0.5], ["Fe", "4f", 0.0841, 0.6548, 0.7697], ["Fe", "4f", 0.0787, 0.6561, 0.2706], ["Fe", "4f", 0.4456, 0.0767, 0.8614], ["Fe", "4f", 0.4501, 0.075, 0.362], ["O", "2e", 0.0776, 0.25, 0.2723], ["O", "2e", 0.0976, 0.25, 0.7685], ["O", "4f", 0.1452, 0.1037, 0.0509], ["O", "4f", 0.1497, 0.1035, 0.5229], ["O", "4f", 0.2612, 0.5241, 0.8149], ["O", "4f", 0.2594, 0.529, 0.3151], ["O", "4f", 0.3552, 0.6677, 0.6025], ["O", "4f", 0.3565, 0.6679, 0.0757]], "relaxed_in": "r²SCAN+U (U = 2.5 eV on Fe)", "starting_structure": "a calculated one from the Materials Project"}, "values": {"mean_charges_e": {"Ca": 1.57, "Fe": 1.6, "O": -1.37}, "charges_of_unlike_sites_e": {"Fe1": 1.87, "Fe2": 1.87, "Fe3": 1.85, "Fe4": 1.44, "Fe5": 1.42, "Fe6": 1.42, "O1": -1.3, "O2": -1.37, "O3": -1.37, "O4": -1.37, "O5": -1.37, "O6": -1.38, "O7": -1.37, "O8": -1.37}, "mean_basin_volumes_Å3": {"Ca": 11.1, "Fe": 8.8, "O": 12.1}}, "ground_state": {"method": "r²SCAN+U", "program": "our DFT code", "energy_above_hull_meV_per_atom": 18, "magnetic_order": "antiferromagnetic"}, "notes_on_the_results": {"notes": ["The remaining notes are on the crystal's structure and ground state.", "Another structure of this formula, one from the Materials Project in space group P2_1/m too but with its atoms arranged differently, lies 10 meV per atom below the crystal.", "The lowest calculated mixture of competing phases rests on the fitted energy of Fe, with which that metal's compounds are usually off by 0.1 eV for each of its atoms, and seldom by over 0.3. Alloys and other metal-rich compounds of Fe are left out in r²SCAN+U, and one of them might lower the mixture."]}, "run_times": {"this_property": ["Our DFT code, r²SCAN+U single point with Bader charges (52 atoms, 84 k-points, spin-polarised): 8.3 min on 16 vCPUs (Intel Xeon)."]}}